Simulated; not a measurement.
{"material": "amorphous SiO₂/largely crystalline HfO₂ with an oxide layer of 50% Ho and 50% Tl", "family": "dipole layers between amorphous silica and largely crystalline hafnia", "design": {"dopant": "Ho", "codopant": "Tl", "share": 50}, "added_cations_1e14_per_cm2": {"Ho": 3.63, "Tl": 3.63}, "method": "Learned potentials made this structure. NEP89 quenched the two films, and PET-MAD relaxed them, and then, with every mass set to 25 u, melted the middle of the stack at 5000 K, held it at 3200 K for 4.5 ps, cooled it to 1400 K in 9 ps and then to 100 K, and relaxed it. r²SCAN in our DFT code at 500 eV (PAW, Γ point, dipole correction) then relaxed it for up to 12 steps, towards 0.12 eV/Å. Atoms tagged 0 stayed where the potentials put them, and those tagged 2 moved as one body. The undoped stacks' and crystalline oxides' values were calculated beforehand in our DFT code, with the same PAW files. A threshold shift is the vacuum step of a blank, which is the same stack with a layer of HfO₂, less this stack's. The learned potential is poor for open 4f shells, so it melted Y in place of Ho, and only the DFT relaxation tells the two apart. There Ho is trivalent, with its 4f electrons held in the core, so their levels are left out of the gap.", "check_against_measurements": "This method missed its check: for six elements, differences between mean shifts were 0.32 V off, where 0.25 was allowed and predicting no change gives 0.44. That supports a large change's direction, and not its size. The other quantities are unchecked. No measured shift was compared for Ho. No measured shift was compared for Tl.", "limits": "There is no silicon channel, gate metal or fixed charge, and the layer was put at the interface by hand. The potentials have no explicit long-range electrostatics. PET-MAD's energies favour large dipoles more than r²SCAN's do, so it probably exaggerates differences between layers. The slab's free faces can set its gap. The melt's height is fixed by an assumed volume for each oxide, which the added thickness mostly repeats.", "note": "This is one small glass. Its step scatters from glass to glass by 0.6 to 1.2 V, depending on the layer, so only the mean of many is a prediction. A state's shares are as our DFT code divides it among the atoms, and another division would give other shares.", "caution": "Some of these results are doubtful; see the notes after them.", "zero_of_the_shifts": "The blank only adds HfO₂ to HfO₂, which should shift nothing, yet its vacuum step lies 0.26 ± 0.05 V from that of the stack with no layer, for an unknown cause. So the zero of these shifts is unsure by about that much, and those from the blank were mostly more negative than the measured ones.", "threshold_shift_of_all_cells_V": {"mean": -0.807, "standard_error": 0.076, "cells": 126, "mean_from_the_stack_with_no_layer": -0.536}, "r2SCAN": {"vacuum_step_hafnia_less_silica_eV": -0.704, "slab_gap_eV": 3.852, "highest_filled_state_shares": {"O": 0.95, "Si": 0.0, "Hf": 0.05, "Ho": 0.0, "Tl": 0.0}, "lowest_empty_state_shares": {"O": 0.37, "Si": 0.02, "Hf": 0.02, "Ho": 0.15, "Tl": 0.45}, "threshold_shift_V": -0.03, "largest_force_left_eV_per_angstrom": 0.085, "dopants": {"Ho": {"effective_coordination_number": 4.72, "oxygen_bond_angstrom": 2.222, "share_of_its_oxygens_on_Si": 0.63, "share_of_its_oxygens_on_Hf": 0.47}, "Tl": {"effective_coordination_number": 3.06, "oxygen_bond_angstrom": 2.66, "share_of_its_oxygens_on_Si": 0.79, "share_of_its_oxygens_on_Hf": 0.57}}, "Si_O_Si_bridges": 40, "oxygens_on_one_Si": 16, "O_O_bonds": 0}, "structure_from_the_learned_potentials": {"cell_angstrom": [10.5, 10.5, 29.0], "elements": "O O Si O O O O O O O Si O O O Si Si O O Si Si O O Si Si O O Si O Si Si O Si Si Si Si Si O Si Si O Si O Si O O O O O Si O O O O O O Si O O O O O O O Si O O Si O O O O O O Hf Hf Hf O O O Hf O O O O O Hf O O O Hf Hf Hf O O O Hf O O O O O Hf O O O O O O O Hf O O O O Hf O Hf O O Hf Hf O O O Hf O O O O O Hf O Hf Hf Hf Hf O Hf O O O Hf O Hf Ho Tl Tl O Tl O Ho O O O Ho Ho O O O Tl", "tags": "1010001011010010111101101000001110001111111110101111000010000010000101112211222121112211111212222121121221212212111112122111222222211112111222211111111111111111", "positions_angstrom": [[8.499, 8.729, 9.929], [10.096, 2.97, 5.962], [0.881, 10.051, 11.156], [10.276, 7.886, 8.086], [8.275, 9.634, 7.442], [0.673, 5.413, 7.204], [8.303, 4.949, 10.266], [6.567, 9.819, 5.297], [1.182, 6.179, 9.631], [0.734, 1.066, 11.757], [7.968, 6.648, 6.311], [4.843, 9.123, 11.833], [10.433, 0.871, 7.507], [6.603, 4.826, 8.304], [8.965, 5.748, 15.71], [10.237, 1.318, 5.952], [7.721, 5.655, 14.665], [8.978, 2.27, 12.578], [7.799, 1.667, 11.571], [3.554, 8.611, 15.698], [8.426, 7.992, 5.456], [3.668, 2.811, 10.998], [5.124, 3.225, 11.701], [3.906, 7.888, 7.862], [2.315, 9.374, 11.453], [9.047, 0.356, 5.328], [1.273, 0.52, 8.338], [5.052, 3.951, 6.482], [8.095, 9.594, 5.83], [8.754, 8.41, 8.394], [5.832, 4.278, 10.759], [3.779, 9.387, 10.687], [3.457, 1.84, 9.692], [2.573, 0.771, 5.798], [4.541, 2.48, 6.933], [5.128, 10.182, 5.963], [4.974, 8.634, 14.878], [0.059, 2.508, 12.112], [8.581, 9.1, 11.501], [7.843, 8.156, 12.526], [6.745, 5.303, 9.86], [3.968, 0.39, 10.098], [4.012, 5.219, 13.475], [2.712, 5.172, 14.376], [3.601, 5.828, 12.014], [2.347, 10.496, 7.234], [6.259, 2.06, 11.971], [4.578, 6.407, 7.713], [9.082, 3.613, 9.843], [10.448, 3.452, 10.737], [6.328, 6.742, 10.323], [8.163, 2.298, 10.12], [7.896, 7.128, 7.88], [5.435, 1.147, 6.644], [3.135, 2.264, 6.137], [9.962, 4.317, 6.925], [7.913, 0.088, 11.619], [4.354, 2.448, 8.539], [2.32, 7.533, 7.623], [6.473, 6.124, 5.954], [8.878, 5.3, 6.201], [1.109, 0.936, 5.117], [3.944, 8.423, 9.398], [0.96, 6.769, 8.098], [9.624, 3.639, 8.372], [4.681, 8.892, 6.848], [5.628, 5.337, 7.105], [1.931, 1.804, 9.141], [3.78, 10.468, 5.039], [10.193, 9.195, 11.834], [0.984, 3.479, 12.949], [0.786, 10.05, 9.53], [5.734, 5.648, 21.951], [6.988, 2.146, 23.532], [1.927, 6.056, 16.01], [5.992, 2.157, 19.749], [8.457, 5.651, 22.137], [5.734, 2.147, 21.95], [5.696, 0.398, 23.907], [3.266, 7.494, 18.775], [5.695, 7.403, 23.906], [10.176, 0.402, 20.215], [5.223, 6.07, 14.098], [9.876, 8.992, 18.244], [0.442, 3.899, 23.899], [9.573, 7.399, 22.425], [4.135, 5.571, 18.609], [7.277, 9.106, 18.153], [6.764, 6.022, 17.937], [3.598, 0.301, 18.261], [8.582, 3.814, 18.459], [6.991, 9.145, 23.532], [1.839, 7.348, 20.273], [3.209, 2.15, 22.146], [5.737, 9.144, 21.949], [9.571, 3.899, 22.424], [0.442, 0.398, 23.899], [7.338, 2.185, 18.126], [8.458, 9.148, 22.138], [4.582, 3.741, 20.28], [7.088, 7.365, 20.086], [4.321, 7.402, 22.437], [4.676, 9.037, 18.365], [8.138, 7.397, 23.955], [2.883, 3.899, 23.959], [4.589, 7.425, 20.339], [5.695, 3.901, 23.907], [2.19, 1.745, 18.714], [8.136, 3.899, 23.951], [1.734, 9.148, 23.532], [9.794, 3.866, 20.278], [0.441, 7.399, 23.899], [3.343, 10.116, 16.315], [9.937, 2.274, 18.237], [5.837, 5.669, 19.77], [2.19, 9.417, 18.781], [0.62, 2.294, 19.839], [0.485, 5.643, 21.943], [3.805, 7.256, 16.667], [1.735, 5.647, 23.531], [6.99, 5.649, 23.532], [9.77, 7.424, 20.291], [4.552, 0.426, 20.181], [4.662, 2.131, 18.109], [9.572, 0.4, 22.426], [3.206, 9.151, 22.146], [2.882, 0.4, 23.961], [3.207, 5.65, 22.145], [0.481, 2.147, 21.944], [8.138, 0.398, 23.954], [4.323, 0.4, 22.438], [7.126, 0.42, 20.087], [8.431, 7.428, 18.53], [0.582, 9.0, 19.852], [6.036, 9.153, 19.842], [4.323, 3.901, 22.435], [8.836, 4.278, 16.462], [3.316, 3.672, 18.524], [1.773, 4.071, 19.766], [0.484, 9.144, 21.944], [8.455, 2.148, 22.138], [1.736, 2.148, 23.531], [2.881, 7.399, 23.96], [0.603, 5.762, 19.773], [5.876, 7.332, 12.294], [10.339, 9.001, 15.298], [4.728, 0.365, 13.849], [8.52, 7.19, 16.42], [7.045, 3.264, 15.01], [9.535, 5.667, 18.497], [6.202, 6.93, 15.936], [1.547, 6.51, 17.979], [4.664, 3.715, 13.17], [2.133, 8.042, 15.094], [8.584, 0.378, 18.494], [1.692, 5.059, 11.334], [0.04, 5.94, 15.322], [2.398, 4.201, 16.828], [7.068, 4.013, 19.848], [0.897, 2.675, 15.605]]}, "structure_after_r2SCAN": {"cell_angstrom": [10.5, 10.5, 29.0], "elements": "O O Si O O O O O O O Si O O O Si Si O O Si Si O O Si Si O O Si O Si Si O Si Si Si Si Si O Si Si O Si O Si O O O O O Si O O O O O O Si O O O O O O O Si O O Si O O O O O O Hf Hf Hf O O O Hf O O O O O Hf O O O Hf Hf Hf O O O Hf O O O O O Hf O O O O O O O Hf O O O O Hf O Hf O O Hf Hf O O O Hf O O O O O Hf O Hf Hf Hf Hf O Hf O O O Hf O Hf Ho Tl Tl O Tl O Ho O O O Ho Ho O O O Tl", "tags": "1010001011010010111101101000001110001111111110101111000010000010000101112211222121112211111212222121121221212212111112122111222222211112111222211111111111111111", "positions_angstrom": [[8.492, 8.731, 9.922], [10.096, 2.97, 5.962], [0.904, 10.044, 11.149], [10.276, 7.886, 8.086], [8.275, 9.634, 7.442], [0.673, 5.413, 7.204], [8.3, 4.911, 10.28], [6.567, 9.819, 5.297], [1.196, 6.17, 9.624], [0.755, 1.055, 11.759], [7.968, 6.648, 6.311], [4.876, 9.086, 11.816], [10.433, 0.871, 7.507], [6.603, 4.826, 8.304], [9.066, 5.735, 15.714], [10.237, 1.318, 5.952], [7.814, 5.652, 14.669], [9.016, 2.281, 12.577], [7.849, 1.643, 11.577], [3.674, 8.571, 15.688], [8.426, 7.992, 5.456], [3.694, 2.754, 11.019], [5.158, 3.166, 11.702], [3.906, 7.888, 7.862], [2.354, 9.395, 11.446], [9.047, 0.356, 5.328], [1.273, 0.52, 8.338], [5.052, 3.951, 6.482], [8.095, 9.594, 5.83], [8.754, 8.41, 8.394], [5.838, 4.196, 10.72], [3.814, 9.376, 10.675], [3.478, 1.815, 9.697], [2.573, 0.771, 5.798], [4.541, 2.48, 6.933], [5.128, 10.182, 5.963], [5.094, 8.603, 14.862], [0.098, 2.511, 12.105], [8.617, 9.075, 11.5], [7.874, 8.122, 12.514], [6.741, 5.262, 9.876], [4.02, 0.368, 10.071], [4.075, 5.173, 13.48], [2.804, 5.091, 14.418], [3.619, 5.762, 12.024], [2.347, 10.496, 7.234], [6.301, 2.007, 11.972], [4.578, 6.407, 7.713], [9.102, 3.591, 9.848], [10.476, 3.437, 10.722], [6.318, 6.686, 10.379], [8.206, 2.26, 10.119], [7.896, 7.128, 7.88], [5.435, 1.147, 6.644], [3.135, 2.264, 6.137], [9.962, 4.317, 6.925], [7.98, 0.069, 11.644], [4.354, 2.448, 8.539], [2.32, 7.533, 7.623], [6.473, 6.124, 5.954], [8.878, 5.3, 6.201], [1.109, 0.936, 5.117], [3.954, 8.406, 9.395], [0.96, 6.769, 8.098], [9.624, 3.639, 8.372], [4.681, 8.892, 6.848], [5.628, 5.337, 7.105], [1.948, 1.784, 9.151], [3.78, 10.468, 5.039], [10.233, 9.152, 11.804], [1.037, 3.498, 12.911], [0.799, 10.04, 9.523], [5.867, 5.621, 21.948], [7.122, 2.119, 23.529], [2.042, 6.041, 16.026], [6.119, 2.131, 19.743], [8.59, 5.623, 22.134], [5.868, 2.12, 21.947], [5.83, 0.37, 23.904], [3.384, 7.478, 18.786], [5.828, 7.376, 23.904], [10.279, 0.374, 20.206], [5.287, 6.04, 14.084], [10.002, 8.968, 18.235], [0.575, 3.872, 23.896], [9.706, 7.371, 22.422], [4.233, 5.547, 18.624], [7.407, 9.101, 18.173], [6.819, 6.048, 17.908], [3.722, 0.272, 18.263], [8.711, 3.771, 18.45], [7.124, 9.118, 23.529], [1.952, 7.316, 20.268], [3.342, 2.122, 22.144], [5.87, 9.116, 21.946], [9.705, 3.871, 22.421], [0.576, 0.371, 23.896], [7.466, 2.141, 18.132], [8.592, 9.12, 22.136], [4.707, 3.71, 20.275], [7.214, 7.334, 20.087], [4.454, 7.374, 22.434], [4.803, 9.011, 18.354], [8.272, 7.369, 23.952], [3.017, 3.871, 23.956], [4.711, 7.41, 20.332], [5.829, 3.874, 23.904], [2.32, 1.721, 18.742], [8.269, 3.871, 23.948], [1.867, 9.12, 23.529], [9.905, 3.833, 20.265], [0.575, 7.371, 23.896], [3.446, 10.07, 16.316], [10.072, 2.242, 18.216], [5.948, 5.65, 19.759], [2.319, 9.405, 18.809], [0.735, 2.267, 19.836], [0.618, 5.615, 21.94], [3.916, 7.228, 16.664], [1.868, 5.619, 23.528], [7.124, 5.621, 23.529], [9.889, 7.403, 20.279], [4.688, 0.391, 20.169], [4.781, 2.106, 18.112], [9.705, 0.372, 22.423], [3.34, 9.124, 22.143], [3.016, 0.372, 23.958], [3.34, 5.623, 22.142], [0.615, 2.119, 21.942], [8.271, 0.37, 23.951], [4.456, 0.372, 22.435], [7.261, 0.399, 20.093], [8.542, 7.413, 18.531], [0.698, 8.977, 19.852], [6.158, 9.131, 19.84], [4.456, 3.874, 22.432], [8.934, 4.26, 16.454], [3.432, 3.644, 18.547], [1.876, 4.046, 19.762], [0.617, 9.116, 21.941], [8.588, 2.12, 22.135], [1.869, 2.121, 23.528], [3.014, 7.371, 23.957], [0.71, 5.734, 19.768], [5.922, 7.331, 12.334], [10.447, 8.958, 15.395], [4.621, 0.326, 13.766], [8.607, 7.176, 16.416], [7.168, 3.233, 14.991], [9.635, 5.642, 18.491], [6.328, 6.914, 15.91], [1.651, 6.49, 17.975], [4.742, 3.68, 13.172], [2.263, 8.006, 15.063], [8.706, 0.353, 18.519], [1.712, 5.071, 11.345], [0.142, 5.951, 15.351], [2.49, 4.172, 16.852], [7.184, 4.002, 19.811], [1.116, 2.619, 15.632]]}, "notes_on_the_results": {"known_limit": "Where our DFT code holds a lanthanide's 4f shell in the core, it uses pslibrary's PAW files with an added f projector. That projector was set by agreement with VASP, so a repeat in VASP isn't wholly independent. "}, "run_times": ["melt and quench of 2 cells with the learned potential PET-MAD, 64 runs (160 atoms): 2,707 to 10,926 s each on 4 vCPUs (AMD EPYC, Intel Xeon).", "r²SCAN relaxation in our DFT code, 126 runs (160 atoms): 123 to 1,698 s each on 16 vCPUs (AMD EPYC, Intel Xeon).", "HSE06 single point in our DFT code, 4 runs (160 atoms): 469 to 783 s each on 16 vCPUs (AMD EPYC, Intel Xeon)."]}